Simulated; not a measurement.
{"formula": "Rb3Ce2CrS6", "space_group": "C2/m", "property": "a calculation that gave no result", "of": {"calculation": "an absorption spectrum", "settings": {"gap": "HSE06", "wavelength": 589, "thickness": 500}}, "method": {"name": "an absorption spectrum, for the crystal as relaxed in r²SCAN+rVV10", "program": "dft"}, "notes": ["The remaining notes are on the crystal's structure and ground state.", "r²SCAN leaves the 4f electron of trivalent Ce at the Fermi level, which can make an insulator a metal. A partly filled 4f shell has several states in r²SCAN, and a calculation can end in one that is up to 0.1 eV per atom above the lowest.", "Beside the open 4f shell of trivalent Ce, Eu or Yb, the gap in r²SCAN+rVV10 usually opens at the 4f levels, and was 4 to 8 times too narrow in our tests on five oxides.", "r²SCAN+rVV10 can choose the wrong magnetic order, or give one to a crystal that really has none."], "caution": "The crystal's structure or ground state is in some doubt; see the notes after the results.", "structure": {"cell": {"a": 7.008, "b": 12.134, "c": 7.937, "beta": 107.2}, "sites": [["Rb", "2a", 0, 0, 0], ["Rb", "4g", 0, 0.3275, 0], ["Ce", "4h", 0, 0.1662, 0.5], ["Cr", "2d", 0, 0.5, 0.5], ["S", "4i", 0.2654, 0, 0.6912], ["S", "8j", 0.2122, 0.3507, 0.6886]], "relaxed_in": "r²SCAN+rVV10", "starting_structure": "a calculated one from the Alexandria database"}, "ground_state": {"method": "r²SCAN+rVV10", "program": "dft", "energy_above_hull_meV_per_atom": 76, "magnetic_order": "ferromagnetic", "kind_of_order_is_decided_in_this_method": false}, "notes_on_the_results": {"notes": ["The electrons settled in another state when the spectrum was calculated.", "The remaining notes are on the crystal's structure and ground state.", "The magnetic order is undecided, since the lowest states are too close to rank with confidence."]}, "run_times": {"this_calculation": ["r²SCAN+rVV10 single point with independent-particle optics (12 atoms, 162 k-points, 1 k-point for the optics, 45 empty bands, spin-polarised): 2.2 min on 16 vCPUs (Intel Xeon)."]}}